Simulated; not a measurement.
{"formula": "K7SrY2B15O30", "space_group": "R32", "property": "electric field gradients and quadrupole couplings", "method": {"name": "r²SCAN", "program": "dft", "known_error": "In our tests on 74 crystals, 83 quadrupole couplings of various elements lay typically 10% from the measured ones, and within 25% four times in five, though small ones can be far off."}, "notes": ["The gradients are for atoms at rest. Vzz is the tensor's principal value of largest size. A coupling is the size of eQVzz/h, for the isotope's tabulated quadrupole moment Q (Stone, IAEA, INDC(NDS)-0833, 2021). A site's number counts its element's sites in the structure's order.", "The remaining notes are on the crystal's structure and ground state.", "The gap in r²SCAN is typically 20 to 30% too narrow, by our tests."], "structure": {"cell": {"a": 13.114, "c": 15.404}, "sites": [["K", "3a", 0, 0, 0], ["K", "9d", 0.4875, 0, 0], ["K", "9e", 0.4641, 0, 0.5], ["Sr", "3b", 0, 0, 0.5], ["Y", "6c", 0, 0, 0.2735], ["B", "9d", 0.7473, 0, 0], ["B", "18f", 0.0799, 0.548, 0.2821], ["B", "18f", 0.0987, 0.871, 0.1326], ["O", "18f", 0.0035, 0.8148, 0.0776], ["O", "18f", 0.0062, 0.476, 0.2155], ["O", "18f", 0.0369, 0.5985, 0.3391], ["O", "18f", 0.0429, 0.1442, 0.6223], ["O", "18f", 0.0609, 0.1639, 0.1983]], "relaxed_in": "r²SCAN", "starting_structure": "a measured one from the Crystallography Open Database"}, "values": {"sites": {"K1": {"Vzz_1e21_V_per_m2": 1.12, "asymmetry": 0.0, "isotope": "39K", "quadrupole_coupling_size_MHz": 1.64, "highest_NQR_line_MHz": 0.819}, "K2": {"Vzz_1e21_V_per_m2": -2.58, "asymmetry": 0.09, "isotope": "39K", "quadrupole_coupling_size_MHz": 3.76, "highest_NQR_line_MHz": 1.88}, "K3": {"Vzz_1e21_V_per_m2": -2.11, "asymmetry": 0.69, "isotope": "39K", "quadrupole_coupling_size_MHz": 3.07, "highest_NQR_line_MHz": 1.65}, "Sr": {"Vzz_1e21_V_per_m2": -12.5, "asymmetry": 0.0, "isotope": "87Sr", "quadrupole_coupling_size_MHz": 92.4, "highest_NQR_line_MHz": 15.4}, "Y": {"Vzz_1e21_V_per_m2": -3.83, "asymmetry": 0.0}, "B1": {"Vzz_1e21_V_per_m2": -0.32, "asymmetry": 0.07, "Vzz_axis": "at 52° to its shortest bond (to O)", "isotope": "11B", "quadrupole_coupling_size_MHz": 0.317, "highest_NQR_line_MHz": 0.159}, "B2": {"Vzz_1e21_V_per_m2": 2.57, "asymmetry": 0.45, "Vzz_axis": "at 90° to its shortest bond (to O)", "isotope": "11B", "quadrupole_coupling_size_MHz": 2.52, "highest_NQR_line_MHz": 1.3}, "B3": {"Vzz_1e21_V_per_m2": 2.55, "asymmetry": 0.48, "Vzz_axis": "at 90° to its shortest bond (to O)", "isotope": "11B", "quadrupole_coupling_size_MHz": 2.5, "highest_NQR_line_MHz": 1.3}, "O1": {"Vzz_1e21_V_per_m2": 8.29, "asymmetry": 0.12, "isotope": "17O", "quadrupole_coupling_size_MHz": 5.13, "highest_NQR_line_MHz": 1.53}, "O2": {"Vzz_1e21_V_per_m2": 7.42, "asymmetry": 0.65, "isotope": "17O", "quadrupole_coupling_size_MHz": 4.59, "highest_NQR_line_MHz": 1.29}, "O3": {"Vzz_1e21_V_per_m2": 8.19, "asymmetry": 0.13, "isotope": "17O", "quadrupole_coupling_size_MHz": 5.07, "highest_NQR_line_MHz": 1.52}, "O4": {"Vzz_1e21_V_per_m2": -6.21, "asymmetry": 0.58, "isotope": "17O", "quadrupole_coupling_size_MHz": 3.84, "highest_NQR_line_MHz": 1.09}, "O5": {"Vzz_1e21_V_per_m2": -6.41, "asymmetry": 0.52, "isotope": "17O", "quadrupole_coupling_size_MHz": 3.97, "highest_NQR_line_MHz": 1.14}}}, "ground_state": {"method": "r²SCAN", "program": "dft", "energy_above_hull_meV_per_atom": 1, "magnetic_order": "none"}, "notes_on_the_results": {"notes": ["By Löwdin's projections, B1's p orbital along the axis of Vzz holds 0.58 electrons, and the two across it 0.59 each on average; B2's p orbital along the axis of Vzz holds 0.55 electrons, and the two across it 0.63 each on average; B3's p orbital along the axis of Vzz holds 0.56 electrons, and the two across it 0.63 each on average. These counts move charge from anions to cations, so they compare only between sites with like neighbours, and to about 0.03 electron. In our tests an imbalance of under 0.2 electron followed the gradient poorly."]}, "run_times": {"this_property": ["r²SCAN single point with electric field gradients (55 atoms, 54 k-points): 22 s on 16 vCPUs (AMD EPYC).", "r²SCAN single point (55 atoms, 54 k-points): 42 s on 16 vCPUs (AMD EPYC).", "Together these used 17 vCPU-minutes."]}}